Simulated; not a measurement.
{"formula": "CsLaTeBr2", "space_group": "Cmcm", "property": "band gap", "method": {"name": "HSE06, without phonons or spin–orbit coupling, but for the values that name the coupling", "program": "dft", "known_error": "In our tests on 150 semiconductors to which it gave 1 to 4 eV, HSE06 missed the measured gap by 0.3 eV on average, and was up to about 1 eV too narrow in ionic ones."}, "notes": ["HSE06's band edges were sought on its k-mesh, at points where the ground state's bands lie at or near their edges, and where its own levels pointed to a narrower gap. So a place that symmetry doesn't fix is usually taken from those bands, and is only rough.", "The change that spin–orbit coupling makes to the gap is from HSE06 made self-consistent with it.", "In our tests on 16 gaps under 4 eV, HSE06 with the coupling was 0.2 eV narrower than measured on average, and it can be 1 eV narrower in an ionic crystal.", "Coordinates of k are in the reciprocal axes of the conventional cell."], "structure": {"cell": {"a": 4.606, "b": 19.651, "c": 9.191}, "sites": [["Cs", "4c", 0, 0.291, 0.25], ["La", "4a", 0, 0, 0], ["Te", "4c", 0, 0.4939, 0.25], ["Br", "8f", 0, 0.1477, 0.014]], "relaxed_in": "r²SCAN+rVV10", "starting_structure": "a calculated one from the Alexandria database"}, "values": {"band_gap_eV": 1.79, "gap_type": "indirect", "valence_top_at": "near k = (0.33, 1, 0)", "conduction_bottom_at": "zone-boundary point k = (0, 1, 0)", "least_direct_gap_eV": 1.83, "least_direct_gap_at": "zone-boundary point k = (0, 1, 0)", "band_gap_with_spin_orbit_eV": 1.53, "gap_type_with_spin_orbit": "direct, or nearly so", "least_direct_gap_with_spin_orbit_eV": 1.53}, "ground_state": {"method": "r²SCAN+rVV10", "program": "dft", "energy_above_hull_meV_per_atom": 87, "band_gap_eV": 1.46, "band_gap_with_spin_orbit_eV": 1.3, "magnetic_order": "none"}, "run_times": {"this_property": ["HSE06 single point with band energies (10 atoms, 48 k-points, bands at 1 k-point): 22 s on 32 vCPUs (Intel Xeon).", "HSE06 single point with band energies (10 atoms, 10 k-points, bands at 2 k-points): 6 s on 16 vCPUs (AMD EPYC).", "HSE06+SOC single point with band energies (10 atoms, 10 k-points, bands at 2 k-points): 32 s on 16 vCPUs (AMD EPYC).", "Together these used 22 vCPU-minutes."]}}